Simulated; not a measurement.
{"formula": "PtGaO2", "space_group": "R-3m", "property": "surface energy and work function", "of": {"face": "(0 1 -1 2)", "termination": "O, with PtGa at 0.54 Å beneath it as cut"}, "method": {"name": "r²SCAN on a slab", "program": "dft", "known_error": "In our r²SCAN tests, work functions were 0.2 eV too low on average and up to 0.7 (37 faces of 16 crystals), and five elements' mean surface energies within 21% of measurement; compounds' are untested."}, "notes": ["The surface stress is rough: in our test on one face of a metal, it went from 0.8 to 1.9 N/m with the mesh and the thickness.", "The cut breaks 10.9 Ga–O (1.96 Å) and 10.9 Pt–Pt (2.91 Å) bonds per nm², for the two new faces together.", "The slab is bare and stoichiometric. A learned potential (PET-OMat) chose its cut and starting positions, from which r²SCAN relaxed it. A reconstruction may have been missed, and no other thickness was tried.", "The values leave out spin–orbit coupling."], "structure": {"cell": {"a": 2.912, "c": 18.305}, "sites": [["Pt", "3a", 0, 0, 0], ["Ga", "3b", 0, 0, 0.5], ["O", "6c", 0, 0, 0.1111]], "relaxed_in": "r²SCAN", "starting_structure": "a calculated one from the Alexandria database", "slab": {"atoms": 24, "thickness_A": 14.6, "surface_cell": {"a": 2.91, "b": 6.33, "gamma": 90.0}}}, "values": {"surface_energy_J_per_m2": 1.17, "work_function_eV": 4.79, "tensile_surface_stress_averaged_over_directions_N_per_m": 1.7, "outer_atoms_move_out_from_slab_middle_A": {"O": 0.01}}, "ground_state": {"method": "r²SCAN", "program": "dft", "energy_above_hull_meV_per_atom": 32, "magnetic_order": "none"}, "run_times": {"this_property": ["The learned potential PET-OMat, first guess at the structure, which DFT may not use (4 atoms): 8 s on 4 vCPUs (AMD EPYC).", "The learned potential PET-OMat, screening and relaxations of candidate slabs, 3 runs (at most 112 atoms): from 36 s (1 face) to 4.6 min (12 faces) on 16 vCPUs (AMD EPYC), summing to 6.2 min.", "r²SCAN relaxation in a fixed cell, 5 runs (cell with vacuum): from 13 s (12 atoms, 169 k-points, 4 steps) to 1.8 min (48 atoms, 42 k-points, 6 steps) on 16 vCPUs (Intel Xeon), summing to 4.9 min.", "r²SCAN single point, 5 runs: from 28 s (24 atoms, 171 k-points, cell with vacuum) to 2.2 min (48 atoms, 90 k-points, cell with vacuum) on 16 vCPUs, summing to 6.2 min.", "r²SCAN single point, 4 runs: from 35 s (12 atoms, 361 k-points, cell with vacuum) to 65 s (4 atoms, 4,617 k-points) on 4 vCPUs (Intel Xeon), summing to 3.3 min.", "Together these used 4.8 vCPU-hours.", "These runs were for 5 cuts of its faces together."]}}